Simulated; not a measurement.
{"formula": "In3Ga7", "space_group": "C2/m", "property": "plasma frequency and Fermi velocity", "method": {"name": "r²SCAN", "program": "The DFT code and BoltzTraP2 26.3.1", "known_error": "In our tests on 28 metals, its plasma frequencies missed the measured ones by 13% in the median and were mostly too high, most of all in the magnets Fe and FeSn, at 1.7 and 2.6 times the measured."}, "notes": ["BoltzTraP2 interpolated the bands from 12430 irreducible k-points. The sums over the Fermi surface are at 300 K, without spin–orbit coupling. The plasma frequency is Drude's, unscreened. All electrons are taken to have one mean free path λ, which isn't calculated. Correlations that make electrons heavier are left out."], "caution": "The crystal's structure or ground state is in some doubt; see the notes after the results.", "structure": {"cell": {"a": 10.789, "b": 4.7, "c": 8.87, "beta": 109.64}, "sites": [["In", "2a", 0, 0, 0], ["In", "4i", 0.2332, 0, 0.8088], ["Ga", "2c", 0, 0, 0.5], ["Ga", "4i", 0.1931, 0, 0.3518], ["Ga", "4i", 0.411, 0, 0.1285], ["Ga", "4i", 0.4181, 0, 0.5915]], "relaxed_in": "r²SCAN", "starting_structure": "a calculated one from the Alexandria database"}, "values": {"plasma_frequency_eV": 7.24, "rms_fermi_velocity_1e5_m_per_s": 10.4, "resistivity_times_mean_free_path_1e-16_ohm_m2": 10.6, "lowest_plasma_frequency_eV": 6.21, "highest_plasma_frequency_eV": 8.15, "resistivity_times_mean_free_path_along_best_axis_1e-16_ohm_m2": 8.75, "resistivity_times_mean_free_path_along_worst_axis_1e-16_ohm_m2": 12.7}, "ground_state": {"method": "r²SCAN", "program": "dft", "energy_above_hull_meV_per_atom": 91, "magnetic_order": "none"}, "notes_on_the_results": {"notes": ["The plasma frequency is 8.15 eV along b, 7.23 at 3° from [10−1] and 6.21 at 15° from [101], with a root mean square of 7.24. On their own k-mesh, these sums have 0.39 states per eV and atom at the Fermi level.", "The resistivity times λ is 8.75 × 10⁻¹⁶ Ω m² along b, 11.1 at 4° from [10−1] and 12.7 at 16° from [101], with a harmonic mean of 10.6.", "The remaining notes are on the crystal's structure and ground state.", "Started from a learned potential's guess instead, DFT relaxes the crystal into another form, with space group C2/m and 21.58 Å³ per atom, which is 6 meV per atom lower, and which the energy above the hull doesn't count."]}, "run_times": {"this_property": ["r²SCAN single point with band energies, 18 runs (10 atoms, 240 k-points): from 13 s (bands at 112 k-points) to 56 s (bands at 1,920 k-points) on 16 vCPUs (AMD EPYC), summing to 10 min.", "BoltzTraP2, band interpolation and Boltzmann transport, 4 runs (10 atoms): from 11 s (7 bands, 112 irreducible k-points) to 37 s (8 bands, 2,023 irreducible k-points) on 4 vCPUs (AMD EPYC), summing to 90 s.", "BoltzTraP2, band interpolation and Boltzmann transport, 2 runs (10 atoms, 8 bands): 1.8 min (5,762 irreducible k-points) and 6.8 min (12,430 irreducible k-points) on 32 vCPUs (AMD EPYC).", "Together these used 7.4 vCPU-hours."]}}